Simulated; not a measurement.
{"formula": "MnSb4S7", "space_group": "C2/m", "property": "magnetic ground state among collinear orders", "method": {"name": "r²SCAN+rVV10", "program": "dft", "known_error": "On insulators without a U in our tests, it told rightly whether a magnet has a net moment or is an antiferromagnet in 124 of 135, missed measured ordered moments by 0.4 μB on average, and gave an order to 9 of 22 that really have none. Its competing phases and elements may have used one too. Put on one zero, their energies agreed within 0.13 meV per atom in nine of ten, but about one magnetic run in fifty ended in another state."}, "notes": ["The moments are spins alone, and a site's is that within a sphere whose radius is about 0.4 of its atom's shortest bond.", "The values with spin–orbit coupling rest on a further run, with no atom moved and the spins started along c. All the others leave it out.", "Without a U, the gap in r²SCAN+rVV10 of a compound with moments on an open d shell can be several times too narrow.", "With spin–orbit coupling a gap in r²SCAN+rVV10 is usually too narrow, so it needn't be nearer the real one than the gap without."], "caution": "Some of these results are doubtful; see the notes after them.", "values": {"magnetic_order": "antiferromagnetic", "kind_of_order_is_decided_in_this_method": true, "net_moment_μB_per_formula_unit": 0.0, "site_moments_μB": {"Mn": [4.26, -4.26]}, "with_spin_orbit": {"sizes_of_spin_moments_μB": {"Mn": 4.25}}, "without_it_on_the_same_k_points": {"sizes_of_spin_moments_μB": {"Mn": 4.26}}, "list_of_orders": [{"order": "the ground state's order (spins opposed in all of the Mn–Mn pairs at 3.87 Å, half at 6.63 Å and all at 11.96 Å)", "energy_meV_per_magnetic_atom": -15.0}, {"order": "spins opposed in all of the Mn–Mn pairs at 3.87 Å, half at 6.63 Å and none at 11.96 Å", "energy_meV_per_magnetic_atom": -14.8}, {"order": "spins opposed in none of the Mn–Mn pairs at 3.87 Å, all at 6.63 Å and all at 11.96 Å", "energy_meV_per_magnetic_atom": -14.4}, {"order": "spins opposed in none of the Mn–Mn pairs at 3.87 Å, all at 6.63 Å and none at 11.96 Å", "energy_meV_per_magnetic_atom": -14.3}, {"order": "parallel spins", "energy_meV_per_magnetic_atom": 0}]}, "structure": {"cell": {"a": 12.664, "b": 3.867, "c": 11.954, "beta": 104.56}, "sites": [["Mn", "2a", 0, 0, 0], ["Sb", "4i", 0.1232, 0, 0.4339], ["Sb", "4i", 0.3255, 0, 0.1546], ["S", "2d", 0, 0.5, 0.5], ["S", "4i", 0.0314, 0, 0.8047], ["S", "4i", 0.2545, 0, 0.6334], ["S", "4i", 0.3513, 0, 0.9545]], "relaxed_in": "r²SCAN+rVV10", "starting_structure": "a calculated one, made by putting other elements into a structure from the Materials Project or the Crystallography Open Database and relaxing it with the learned potential PET-OMat"}, "ground_state": {"method": "r²SCAN+rVV10", "program": "dft", "energy_above_hull_meV_per_atom": 21}, "notes_on_the_results": {"notes": ["By their coarse meshes of k-points, the list's energies can be several meV off.", "Spins are opposed in all of the Mn–Mn pairs at 3.87 Å. The spins form alternating (1 1 −1) layers, 3.6 Å apart.", "This is the lowest state found from six collinear starts. The list's distances and energies, per Mn, are from rougher runs with fewer k-points, on the structure relaxed from parallel spins. With the two compared states relaxed and with the full k-points, this state lies 15.3 meV per Mn below parallel spins. The list leaves out further states, from −0.1 up.", "By our own fit to the orders' energies, the couplings compete. So a non-collinear order, which this search leaves out, may be lower."]}}